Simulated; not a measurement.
{"formula": "MnPdPtZn", "space_group": "I-4m2", "property": "orbital make-up of the electronic states", "method": {"name": "r²SCAN, with Löwdin's projections of the states", "program": "our DFT code", "known_error": "In our tests on 61 crystals, our DFT code and VASP agreed within 0.05 eV on a centre and 1 point on a share nine times in ten, but another choice of orbitals often changes a share by 10 to 60% of itself, and typically moves a centre by 0.1 eV, or by 0.3 for an early metal's d and 0.7 for a metal's p."}, "notes": ["Our DFT code projects the states on free atoms' orbitals, made orthogonal by Löwdin's method, and our own script averages over energy, so counts and shares are approximate.", "A shell's centre is the mean energy of the middle 80% of its filled states, over all its element's atoms, and its marks are the means around their 10% and 90% points. Its count includes its share of the bonds, so a formally empty shell has one too.", "In our tests against measurement (in arXiv:1505.05245 and arXiv:2007.11150), r²SCAN put the d states of Zn and Cd 1.6 to 3.2 eV too high.", "Energies are from the Fermi level, and states are counted down to −12 eV, or −17 for Zn 3d. A shell may have gaps between its marks, so its centre is a mean and needn't be a level. Weight in a distant band can pull a mark far out, and the centre too.", "Densities of states are of both spins, and are converged to about 5%, except beside narrow peaks and in dips. Those at the Fermi level are averaged over about 0.1 eV, so beside a steep edge they take in its tail.", "These states are calculated without spin–orbit coupling, which would split Pt 5d.", "The remaining notes are on the crystal's structure and ground state.", "r²SCAN can give a metal moments that are too large, or that the real one lacks, and can choose the wrong order."], "caution": "Some of these results are doubtful; see the notes after them.", "structure": {"cell": {"a": 4.066, "c": 6.959}, "sites": [["Mn", "2a", 0, 0, 0], ["Pd", "2c", 0, 0.5, 0.25], ["Pt", "2d", 0, 0.5, 0.75], ["Zn", "2b", 0, 0, 0.5]], "relaxed_in": "r²SCAN", "starting_structure": "a calculated one from the Alexandria database"}, "values": {"filled_shells": {"Mn 3d": {"electrons_per_atom": 5.5, "centre_eV": -3.46, "lower_mark_eV": -5.3, "upper_mark_eV": -1.6}, "Pd 4d": {"electrons_per_atom": 9.5, "centre_eV": -3.54, "lower_mark_eV": -5.6, "upper_mark_eV": -1.8}, "Pt 5d": {"electrons_per_atom": 9.2, "centre_eV": -3.71, "lower_mark_eV": -5.8, "upper_mark_eV": -1.8}, "Zn 3d": {"electrons_per_atom": 10.0, "centre_eV": -7.59, "lower_mark_eV": -7.8, "upper_mark_eV": -6.7}}, "states_at_the_fermi_level_per_eV_per_atom": 0.16, "mean_states_per_eV_per_atom_in_ranges_from_the_fermi_level": {"−1.5 to 0 eV": 0.36, "−0.3 to 0 eV": 0.13, "0 to 0.3 eV": 0.22, "0 to 1.5 eV": 0.51}, "shares_at_the_fermi_level_percent": {"Mn 3d": 16, "Pt 5d": 10, "Pd 4d": 10, "Zn 3d": 1, "the rest": 62}, "states_at_the_fermi_level_per_eV_per_atom_of_its_element": {"Mn 3d": 0.1, "Pd 4d": 0.063, "Pt 5d": 0.065, "Zn 3d": 0.004}}, "ground_state": {"method": "r²SCAN", "program": "our DFT code", "energy_above_hull_meV_per_atom": 30, "magnetic_order": "antiferromagnetic"}, "notes_on_the_results": {"notes": ["Within 1.5 eV of the Fermi level the density of states, per eV and atom and averaged over about 0.1 eV, is highest (1.04) at the lower end of that range. Within 1.5 eV of the Fermi level it is lowest (0.12) at −0.30 eV.", "The rest of the states lies in shells that aren't named, such as most elements' outer s, or in no orbital, as between the atoms. At the Fermi level it is so large that the named shells are a poor description. Most metals' empty p shells aren't projected on, so their neighbours' counts and shares take in part of that weight.", "The remaining notes are on the crystal's structure and ground state.", "The crystal's relaxation began in space group F-43m with 4 atoms in the primitive cell, and didn't keep that symmetry.", "Against the structure on which the magnetic orders were first compared, the lowest one's relaxation strains the crystal by up to 12.5%."]}, "run_times": {"this_property": ["Our DFT code, r²SCAN single point with density of states (8 atoms, 405 k-points, 2,560-point k-mesh for the density of states, spin-polarised): 41 s on 16 vCPUs (Intel Xeon)."]}}